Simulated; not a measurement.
{"what": "the O 1s XPS line, atom by atom", "series": ["the O 1s line in this stack, by the atom's bonds and depth, with typical atoms of the commonest and the most unlike bondings"], "stack": "monoclinic ZrO₂(010) between TiN(001) electrodes", "model": "The clean cell has 288 atoms and an area of 108 Å², with sides of 10.7 and 10.8 Å. It repeats the electrode and the oxide with no vacuum, so it's a shorted capacitor with two interfaces, whose outer planes of metal are 21.6 Å apart. The electrode is 5 atomic planes of rock-salt TiN(001). It's strained by +3.3% and −2.3% in the plane, to fit the oxide, which has r²SCAN's lattice. The oxide has its exact formula, with no further oxygen for the electrode. From interface 1 to 2, its planes of 8 cations have 12, 12, 16, 16, 16, 16, 13 and 11 O atoms before, between and after them. The electrode has drawn O outwards, so that the oxide's outer layers are rebuilt and have O vacancies of their own. The learned potential PET-MAD annealed its faces from 2200 K, with springs that kept the electrode whole and the layers from mixing. r²SCAN took the lowest of 3 such stacks, tried 14 local disturbances on it (none of the last round lowered it by over 0.06 eV), and relaxed its atoms and period. It is one model, and a real interface has many structures. This stack's scavenging energies on an inner site of N are for the electrode's middle plane. ", "method": "XPS binding energies by ΔSCF in VASP 6.6.1, with plane waves to 420 eV and PAW potentials, in the meta-GGA r²SCAN, the meta-GGA LAK and the GGA PBEsol, each self-consistent. A binding energy is the total energy with one core electron taken from one atom, less the ground state's, with the atoms held. The valence electrons relax about the hole. The hole is spherical and has no spin, and the other core electrons are frozen, so there are no multiplets, spin–orbit splittings, satellites or widths. The structures were relaxed beforehand in our DFT code's r²SCAN. The runs have the one k-point (¼, ¼, 0), 0.2 eV of Gaussian smearing and no spin. The electron goes to the Fermi level, so the cell stays neutral. The hole's periodic images are removed by this study's own model of a Gaussian charge between grounded plates, with the oxide's calculated optical permittivity. The metal's electrons screen the hole, partly on its own atom, whose gain is counted in the bands within about 1 eV of the Fermi level. Holes are made only in the metal and within about 5.5 Å of it, since in so small a cell a further one and its images can pull the oxide's conduction band down to the Fermi level. The PAW files are N, O, Ti_sv and Zr_sv. Where mixing didn't settle, a run went on by direct minimisation, and any error from FEXCP is that first try's.", "known_errors": "Against measurements, this study's HSE06 values (r²SCAN's at metals) were off on average by 0.32 eV (28.4%) in 55 shifts of atoms at interfaces or defects (with the right sign in 50 of the 51 of 0.3 eV or more), 0.33 eV (12.1%) in 16 shifts between layers (with the right sign in 16 of the 16 of 0.3 eV or more) and 0.42 eV (42% of a typical shift of 1 eV) in 38 lines counted from another element's or from a metal's Fermi level. Our marks are 25% with nine right signs in ten for each of the first two groups, and 0.5 eV for the third. By those, the first misses. Without GeO₂'s values, whose miss led us to change Ge's PAW file, the first group was 0.29 eV (26.6%) off, and the first misses. 49 more measured values have no calculated one. A measured peak's assignment to a bonding is itself often inferred, and some were measured on another shell, as Ga's and Ge's 3d. Of the shifts in the first two groups, O's 12 were 0.50 eV (32.1%) off. As a test of the frozen core, HSE06's shifts between gas molecules were set against all-electron ΔSCF in PySCF: O 1s was, on average over 15 shifts, 0.02 eV (1%) off. The oxide's binding energies include this model's interface dipole, and are probably too high: against 18 measurements, such stacks' barriers for electrons in our DFT code's HSE06 were 0.8 eV off on average (25%) with oxidised interfaces and 1.3 eV (42%) with stoichiometric ones, mostly too low. In r²SCAN, in two stacks on Ru, a 4 × 4 mesh of k-points lowered the metal's line by 0.12 to 0.13 eV, which can be most of a metal atom's shift, and six of the oxide's by up to 0.06 eV (6% of a shift of 1 eV). In four stacks, twice the area moved eight of the oxide's lines by −0.07 to +0.12 eV. It raised most those whose hole draws part of an electron into the oxide, as happens where the barrier is low. ", "notes": ["No value is given where the hole and its periodic images pull an empty level of the oxide down to the Fermi level, and so draw electrons from the metal, which sudden photoemission need not do. That is so in r²SCAN, LAK and PBEsol for O141, O258, O148 and O140.", "With spin, our DFT code's r²SCAN gives some of the clean stack's atoms moments of up to 0.4 μB, which these runs lack."], "conventions": "A shift is positive where the binding energy is higher, and counts from a layer's mean line in the clean stack: O 1s from that of the monoclinic ZrO₂(010). A mean line is that of the layer's regular inner atoms, with their mean initial state and the mean screening of up to three of them. In the oxide they are those 3 to 5.5 Å from the metal, which screens them more than it would a thick film, and so unevenly that this zero is uncertain by a few tenths of an eV. A shift's initial-state part is that of the core's Kohn–Sham level in the ground state, and its final-state part is the rest, which comes from how the hole is screened. Each binding energy is calculated as a difference from the same line in a gas, and put on an absolute scale by the measured O 1s at 539.9 eV in H₂O (as given in Huang, J. Chem. Theory Comput., 20, 7990, 2024). A shift uses no measured value. Bader charges are our DFT code's, in r²SCAN, without the hole. Atoms keep their numbers in the clean stack. A depth counts from the plane that divides two layers, which an interface's own atoms can lie on either side of.", "mean_lines": [{"line": "O 1s", "layer": "monoclinic ZrO₂(010)", "inner_atoms": 25, "of_which_a_hole_counts_in_the_mean": 0, "shift_eV": "the zero", "standard_deviation_of_their_initial_state_shifts_in_PBEsol_eV": 0.17}], "atoms_with_a_hole": [{"atom": "O138", "place": "2.0 Å into the monoclinic ZrO₂(010) from the electrode's outer plane at interface 1", "bonds_angstrom": {"Zr134": 1.955, "Ti114": 1.982, "Zr132": 2.241}, "bond_angles_degrees": [106, 109, 125], "bader_charge": -1.27, "O 1s binding energy from the Fermi level, eV": {"r²SCAN": 530.46, "LAK": 530.46, "PBEsol": 530.49}, "its_gain_of_electrons_with_the_hole_in_r²SCAN": -0.01}, {"atom": "O141", "place": "4.2 Å into the monoclinic ZrO₂(010) from the electrode's outer plane at interface 1", "bonds_angstrom": {"Zr157": 2.122, "Zr129": 2.176, "Zr153": 2.225, "Zr134": 2.552}, "bader_charge": -1.38}, {"atom": "O148", "place": "4.3 Å into the monoclinic ZrO₂(010) from the electrode's outer plane at interface 1", "bonds_angstrom": {"Zr160": 2.062, "Zr132": 2.207, "Zr154": 2.243, "Zr134": 2.612}, "bader_charge": -1.35}, {"atom": "O140", "place": "4.4 Å into the monoclinic ZrO₂(010) from the electrode's outer plane at interface 1", "bonds_angstrom": {"Zr155": 1.943, "Zr158": 2.1}, "bond_angles_degrees": [112], "bader_charge": -1.27}, {"atom": "O258", "place": "4.3 Å into the monoclinic ZrO₂(010) from the electrode's outer plane at interface 2", "bonds_angstrom": {"Zr254": 2.026, "Zr250": 2.072, "Zr274": 2.177}, "bond_angles_degrees": [107, 113, 135], "bader_charge": -1.29}, {"atom": "O270", "place": "2.2 Å into the monoclinic ZrO₂(010) from the electrode's outer plane at interface 2", "bonds_angstrom": {"Zr273": 2.126, "Ti22": 2.153, "Zr278": 2.186, "Zr274": 2.352}, "bader_charge": -1.37, "O 1s binding energy from the Fermi level, eV": {"r²SCAN": 531.15, "LAK": 531.09, "PBEsol": 531.23}, "its_gain_of_electrons_with_the_hole_in_r²SCAN": -0.01}, {"atom": "O284", "place": "2.0 Å into the monoclinic ZrO₂(010) from the electrode's outer plane at interface 2", "bonds_angstrom": {"Zr276": 1.994, "Zr280": 2.013, "Ti8": 2.052}, "bond_angles_degrees": [113, 120, 124], "bader_charge": -1.31, "O 1s binding energy from the Fermi level, eV": {"r²SCAN": 530.98, "LAK": 530.99, "PBEsol": 530.99}, "its_gain_of_electrons_with_the_hole_in_r²SCAN": -0.01}], "PBEsol's initial-state shifts of all the O atoms, with no hole": [{"layer": "monoclinic ZrO₂(010)", "bonded_to": "two Zr and one Ti", "atoms": 12, "mean_eV": -0.21, "range_eV": [-0.47, 0.17]}, {"layer": "monoclinic ZrO₂(010)", "bonded_to": "three Zr and one Ti", "atoms": 11, "mean_eV": 0.35, "range_eV": [0.15, 0.57]}, {"layer": "monoclinic ZrO₂(010)", "bonded_to": "two Zr", "atoms": 2, "mean_eV": -0.19, "range_eV": [-0.22, -0.16]}, {"layer": "monoclinic ZrO₂(010)", "bonded_to": "three Zr", "atoms": 48, "mean_eV": -0.01, "range_eV": [-0.33, 0.29]}, {"layer": "monoclinic ZrO₂(010)", "bonded_to": "four Zr", "atoms": 39, "mean_eV": 0.35, "range_eV": [-0.13, 0.74]}], "median minutes for one hole on 32 CPUs, with each functional starting from the last one's orbitals": {"PBEsol": 15.6, "r²SCAN": 10.1, "LAK": 8.4}, "run_times": ["single points of the ground state in VASP, in PBEsol, then r²SCAN, then LAK (288 atoms): 5,636 s on 32 vCPUs (Intel Xeon).", "single points with a core hole in VASP, in PBEsol, then r²SCAN, then LAK, 7 runs (288 atoms): 1,224 to 8,060 s each on 32 vCPUs (AMD EPYC, Intel Xeon)."]}